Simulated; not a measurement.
{"formula": "Na2HgO2", "space_group": "I4/mmm", "property": "point defect", "of": {"defect": "O vacancy"}, "method": {"name": "HSE06 supercell at one k-point, with the atoms held where r²SCAN left them after a search in PBEsol, and corrected for its size", "program": "VASP 6.6.1, with our DFT code for the band gap and the permittivities, and pydefect 0.10.1 for the correction", "known_error": "Seven anion vacancies' levels were 0.5 eV from measured ones on average."}, "notes": ["Charges from +2 to 0 were calculated, in a supercell of 60 atoms whose images lie 9.8 Å apart. There, at one mean-value k-point, away from Γ, VASP relaxed five defect structures with PBEsol, and then, with r²SCAN, the best at each charge that the defect held. A relaxation stops, often at its first step in the second functional, once it is predicted to gain under 4 meV more in the first or 8 meV in the second, and that gain is counted. One that runs out of steps may have up to 50 meV left. The size correction (after Kumagai and Oba) uses a static permittivity of 5.8 to 7.3 by axis.", "The remaining notes are on the crystal's structure and ground state.", "The gap in r²SCAN is typically 20 to 30% too narrow, by our tests."], "caution": "Some of these results are doubtful; see the notes after them.", "structure": {"cell": {"a": 3.388, "c": 13.296}, "sites": [["Na", "4e", 0, 0, 0.3229], ["Hg", "2a", 0, 0, 0], ["O", "4e", 0, 0, 0.1487]], "relaxed_in": "r²SCAN", "starting_structure": "a measured one from the Crystallography Open Database"}, "values": {"host_band_gap_eV": 2.96, "stable_charges": [1, 0], "further_charges_may_be_stable": true, "transition_levels": [{"charges": "+1/0", "above_valence_band_eV": 1.19, "below_conduction_band_eV": 1.77}]}, "ground_state": {"method": "r²SCAN", "program": "our DFT code", "energy_above_hull_meV_per_atom": 0, "magnetic_order": "none"}, "notes_on_the_results": {"notes": ["VASP then ran HSE06 on three of the defect's structures and on the perfect cell, with the atoms held. Those are the states that were stable in r²SCAN or might become so, and the hybrid hasn't tested any other charge. The valence-band top is the perfect cell's highest level, moved by r²SCAN's step from its k-point to the true top, and the gap of 3.0 eV is HSE06's by our DFT code. These values leave out spin–orbit coupling, which narrows the ground state's gap by 0.09 eV.", "As the Fermi level rises through the gap, the defect's charge goes from +1 to 0. (+1/0) lies 1.19 eV above the valence-band top and 1.77 eV below the conduction-band bottom. No negative state was found to be stable in the gap.", "Counting from the valence-band top, the study from r²SCAN's energies, in the same gap, has (+1/0) at 1.13 eV.", "At a charge of +1, with one unpaired electron and 82% of the atoms' spin on one O and one Hg, its nearest Hg (at first 1.98 Å away) moves about 0.1 Å inwards, and its nearest Na (at first 2.32 Å away) moves about 0.2 Å outwards. At a charge of 0, its nearest Hg (at first 1.98 Å away) moves about 0.25 Å inwards, and its nearest Na (at first 2.32 Å away) moves about 0.1 Å outwards.", "No run was made at a negative charge, since the search stops where PBEsol shows no level of the defect's own for more electrons, so such a state isn't ruled out.", "HSE06 often makes so wide a gap too narrow, by a few tenths of an eV or, in the widest, by over 2 eV, so levels may lie further from one edge or both than is given, and one just inside the true gap may be missed.", "The remaining notes are on the crystal's structure and ground state.", "Learned potentials relaxed some other structures of this formula and put them higher, and DFT didn't calculate them, so one may still be lower."]}, "run_times": {"this_property": ["Our DFT code, r²SCAN single point (5 atoms, 147 k-points): 3 s on 4 vCPUs (AMD EPYC).", "Our DFT code, HSE06 single point with band energies, 2 runs (5 atoms, 147 k-points): 14 s (bands at 1 k-point) and 19 s (bands at 2 k-points) on 16 vCPUs (AMD EPYC).", "Our DFT code, r²SCAN single point with band energies (5 atoms, 243 k-points, bands at 4 k-points): 5 s on 4 vCPUs (AMD EPYC).", "Our DFT code, r²SCAN DFPT Γ-point phonons, permittivity and Born charges with their ground state (5 atoms, 243 k-points, further k-points of its own for the field's response): 24 s on 4 vCPUs (AMD EPYC).", "pydefect, finite-size charge corrections, 7 runs: 2 to 3 s each on 4 vCPUs (AMD EPYC), summing to 19 s.", "Its runs, timed or not, include those on the perfect crystal, and the semilocal search for the defect's structures."]}}